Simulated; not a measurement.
{"formula": "Sc2TiAuN", "space_group": "P4/mmm", "property": "Mössbauer parameters", "of": {"nucleus": "197Au"}, "method": {"name": "r²SCAN", "program": "dft", "known_error": "Those of linear gold(I) were 11 to 38% too small, and those of square-planar gold(III) up to 1.9 mm/s off, most of all where the measured one is near zero."}, "notes": ["Spin–orbit coupling is left out, which can move the gradients at and beside Au. In our tests it moved some heavy elements' by next to nothing, and Bi's in Bi₂Se₃ by over half.", "The line was fitted to shifts from −1.47 to +2.45 mm/s, so one outside that range may be further off."], "structure": {"cell": {"a": 4.369, "c": 4.133}, "sites": [["Sc", "2e", 0, 0.5, 0.5], ["Ti", "1a", 0, 0, 0], ["Au", "1c", 0.5, 0.5, 0], ["N", "1b", 0, 0, 0.5]], "relaxed_in": "r²SCAN", "starting_structure": "a calculated one from the Alexandria database"}, "values": {"sites": {"Au": {"isomer_shift_mm_per_s": null, "quadrupole_splitting_mm_per_s": 0.59, "Vzz_1e21_V_per_m2": 5.54, "asymmetry": 0, "Vzz_axis": "along c"}}}, "ground_state": {"method": "r²SCAN", "program": "dft", "energy_above_hull_meV_per_atom": 42, "magnetic_order": "none"}, "notes_on_the_results": {"notes": ["The parameters are for atoms at rest. Velocities are for the γ ray of 77.3 keV. The splitting has the sign of eQVzz, for the ground level's tabulated quadrupole moment Q of +547 mb (Stone, IAEA, INDC(NDS)-0833, 2021).", "At Au the isomer shift comes out as +4.79 mm/s.", "By Löwdin's projections in the DFT code, Au's d orbitals hold 9.53 electrons, and dxy + dx²−y² − (dxz + dyz)/2 − dz² is −0.02, with z along the axis of Vzz. These counts move charge from anions to cations, so they compare only between sites with like neighbours, and to about 0.03 electron. A positive imbalance makes Vzz more positive, but uneven p orbitals, which aren't counted, often outweigh it.", "The isomer shift is against a source in Pt, from the density at the nucleus by a straight line that is fitted to the measured shifts of 12 sites. It misses those by nearly a fifth of their range, so the shift isn't given as a value."]}, "run_times": {"this_property": ["r²SCAN single point with electric field gradients (5 atoms, 4,732 k-points): 89 s on 4 vCPUs (Intel Xeon).", "r²SCAN single point with electric field gradients on a coarser k-mesh as a check (5 atoms, 2,420 k-points): 10 s on 4 vCPUs (Intel Xeon).", "r²SCAN single point (5 atoms, 1,024 k-points): 10 s on 4 vCPUs (AMD EPYC).", "Together these used 7.3 vCPU-minutes."]}}